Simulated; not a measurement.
{"formula": "YIr4Sn6", "space_group": "I-42m", "property": "Bader charges", "method": {"name": "r²SCAN, with Bader's analysis of the density", "program": "our DFT code", "known_error": "In our tests on over 100 crystals, our DFT code's and VASP's mean charges of an element differed by 0.01 e in the median, and by about 0.3 e at most, in perchlorates, where our DFT code's match a calculation with all the electrons."}, "notes": ["Sites are numbered by element in the order of the structure's list, and are given only where an element's atoms differ by 0.05 e or more.", "A Bader charge is not an oxidation state: in a salt it's usually smaller, and in an alloy it also counts how the atoms share the space.", "Our own script averages the atoms' charges, and gives any maximum of the density on a bond between two like atoms of a non-metal or metalloid to those atoms.", "Electrons between the atoms, as in an electride, count as an atom's unless the density has a maximum there.", "The values leave out spin–orbit coupling."], "values": {"mean_charges_e": {"Y": 1.8, "Ir": -1.26, "Sn": 0.54}, "charges_of_unlike_sites_e": {"Sn1": 0.62, "Sn2": 0.5}, "mean_basin_volumes_Å3": {"Y": 16.4, "Ir": 23.3, "Sn": 21.1}}, "structure": {"cell": {"a": 6.989, "c": 9.668}, "sites": [["Y", "2a", 0, 0, 0], ["Ir", "8i", 0.1892, 0.1892, 0.4231], ["Sn", "4c", 0, 0.5, 0], ["Sn", "8i", 0.1613, 0.1613, 0.7023]], "relaxed_in": "r²SCAN", "starting_structure": "a calculated one from the Alexandria database"}, "ground_state": {"method": "r²SCAN", "program": "our DFT code", "energy_above_hull_meV_per_atom": 13, "magnetic_order": "none"}, "run_times": {"this_property": ["Our DFT code, r²SCAN single point with Bader charges (11 atoms, 7×7×7 k-mesh): 43 s on 4 vCPUs (AMD EPYC)."]}}